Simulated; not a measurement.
{"formula": "MgSc2MoO6", "space_group": "P1", "property": "relaxed structure and formation energy", "method": {"name": "r²SCAN+U (U = 2.7 eV on Mo)", "program": "our DFT code", "known_error": "On oxides and halides with a U in our tests, it missed measured formation enthalpies by 0.03 eV per atom and volumes by 1% on average. Its competing phases and elements may have used one too. Put on one zero, their energies agreed within 0.13 meV per atom in nine of ten, but about one magnetic run in fifty ended in another state."}, "notes": ["A learned potential took the relaxation's first steps, and DFT finished it. No distortion of lower symmetry was looked for, except any that an order of spins or orbitals brings, so the crystal may be unstable against one.", "The hull is built from a list of measured and predicted phases of these elements, in the same method. Most of those were relaxed by a learned potential and then loosely by DFT, which in a few left the potential's cell as it was.", "The energies of the metals with a U, and of O₂, F₂ and Cl₂, each have a shift that is fitted to measured formation enthalpies.", "A label such as Sc1 counts that element's sites, in the structure's order.", "Our list of phases has no other structure of this formula, so none was compared.", "In r²SCAN+U, our DFT code puts Mo₂O₃, of which our lists have no measured sample, 0.2 eV per Mo below a mixture of Mo and MoO₂, with the metal at its fitted energy. VASP, whose U acts on other orbitals, puts it 0.1 eV above. So the energy of a reaction in which trivalent Mo changes its valence is unsure by a few tenths of an eV per Mo, which can bear on the energy above the hull. The U also works against Mo–Mo bonds, and removes the pairs of MoO₂'s measured structure.", "Its gap is called direct or indirect in the zone of the magnetic cell, which is twice as large as the crystal's primitive cell and folds its bands.", "The gap in r²SCAN+U may be too narrow, but a U on Mo or W can also open a gap in a crystal that is really a metal.", "r²SCAN+U can choose the wrong magnetic order, or give one to a crystal that really has none."], "caution": "Some of these results are doubtful; see the notes after them.", "structure": {"cell": {"a": 5.254, "b": 5.256, "c": 5.57, "alpha": 117.36, "beta": 90.37, "gamma": 119.53}, "sites": [["Mg", "1a", 0, 0, 0], ["Sc", "1a", 0.2052, 0.4234, 0.6326], ["Sc", "1a", 0.7142, 0.4241, 0.1383], ["Mo", "1a", 0.5073, 0.0109, 0.5181], ["O", "1a", 0.1089, 0.505, 0.3098], ["O", "1a", 0.3007, 0.1933, 0.8045], ["O", "1a", 0.3989, 0.1902, 0.3172], ["O", "1a", 0.6018, 0.91, 0.8107], ["O", "1a", 0.7853, 0.9049, 0.3196], ["O", "1a", 0.8987, 0.5106, 0.8154]], "relaxed_in": "r²SCAN+U (U = 2.7 eV on Mo)", "before_relaxation": {"source": "a calculated one from the Alexandria database", "space_group": "P1", "cell": {"a": 5.309, "b": 5.311, "c": 5.647, "alpha": 117.36, "beta": 90.31, "gamma": 119.54}, "sites": [["Mg", "1a", 0, 0, 0], ["Sc", "1a", 0.2046, 0.423, 0.6316], ["Sc", "1a", 0.7147, 0.4252, 0.1394], ["Mo", "1a", 0.507, 0.0121, 0.52], ["O", "1a", 0.1066, 0.5055, 0.3111], ["O", "1a", 0.3009, 0.1968, 0.8056], ["O", "1a", 0.4005, 0.1929, 0.3158], ["O", "1a", 0.6006, 0.9082, 0.8108], ["O", "1a", 0.7866, 0.9039, 0.3185], ["O", "1a", 0.9011, 0.5107, 0.8167]]}}, "values": {"formation_energy_eV_per_atom": -3.145, "energy_above_hull_meV_per_atom": 53, "band_gap_eV": 1.75, "gap_is_direct": false, "least_direct_gap_eV": 1.8, "density_g_per_cm3": 4.49, "volume_Å3_per_atom": 11.33, "magnetic_order": "antiferromagnetic", "kind_of_order_is_decided_in_this_method": true, "net_moment_μB_per_formula_unit": 0.0, "dimensions_of_bonding": 3, "is_polar": true, "nearest_neighbours_Å": {"Mo–O": 1.98, "Sc–O": 2.03, "Mg–O": 2.04}, "neighbours": {"Mg": "6 O at 2.04 to 2.23 Å [MgO₆ octahedron, angles 79 to 103°]", "Sc1 and Sc2": "6 O at 2.03 to 2.23 Å [ScO₆ octahedron, angles 74 to 106°]", "Mo": "6 O at 1.98 to 2.12 Å [MoO₆ octahedron, angles 80 to 101°]", "O1, O2, O3, O4, O5 and O6": "2 Sc at 2.03 to 2.23 Å, 1 Mo at 1.98 to 2.12 Å and 1 Mg at 2.04 to 2.23 Å"}, "shortest_distances_of_other_pairs_Å": {"Sc–Mo": 2.93, "Mg–Sc": 2.98, "Mg–Mo": 3.76, "Sc–Sc": 3.76}, "lowest_mixture_of_other_formulas": [{"formula": "Sc2O3", "space_group": "Ia-3", "share_of_atoms": 0.5, "formation_energy_eV_per_atom": -3.946, "structure_is_from": "the Materials Project"}, {"formula": "MoO2", "space_group": "P4_2/mnm", "share_of_atoms": 0.3, "formation_energy_eV_per_atom": -2.052, "structure_is_from": "the Materials Project"}, {"formula": "MgO", "space_group": "Fm-3m", "share_of_atoms": 0.2, "formation_energy_eV_per_atom": -3.047, "structure_is_from": "the Materials Project"}], "energy_above_that_mixture_meV_per_atom": 53}, "notes_on_the_results": {"notes": ["Through its 6 O, Mg shares a face with 1 Sc, edges with 3 Sc, and corners with 3 Sc and 6 Mo. Through its 6 O, Sc1 shares a face with 1 Mg, edges with 3 Mo, and corners with 3 Mg and 6 Sc (Sc–O–Sc 127 to 132°). Through its 6 O, Sc2 shares a face with 1 Mo, edges with 3 Mg, and corners with 6 Sc (Sc–O–Sc 127 to 132°) and 3 Mo. Through its 6 O, Mo shares a face with 1 Sc, edges with 3 Sc, and corners with 6 Mg and 3 Sc.", "The formation energy is relative to hcp Mg, hcp Sc (ferromagnetic in r²SCAN, unlike the real metal; the moments lower that metal by about 40 meV per Sc atom), Mo's fitted energy and O₂'s fitted energy.", "Occupations of the d shells' natural orbitals, out of 1 for each spin, with U = 2.7 eV on Mo: Mo, majority 0.98, 0.97, 0.38, 0.33, 0.27 and minority 0.33, 0.31, 0.21, 0.16 × 2.", "The electrons with a U may settle in several states, and this is the lowest that a search found in this cell."]}, "run_times": {"relaxation_and_ground_state": ["The learned potential PET-MAD, first guess at the structure, which DFT may not use (10 atoms): 10 s on 4 vCPUs (Intel Xeon).", "Our DFT code, r²SCAN+U single point, 9 runs: from 12 s (10 atoms, 100 k-points, light settings) to 23 s (10 atoms, 100 k-points, spin-polarised, light settings) on 4 vCPUs (AMD EPYC), summing to 2.9 min.", "Our DFT code, r²SCAN+U single point, 8 runs (20 atoms, spin-polarised): from 11 s (40 k-points, light settings) to 44 s (196 k-points) on 16 vCPUs (AMD EPYC), summing to 2.4 min.", "Our DFT code, r²SCAN+U search for the lowest filling of the orbitals, 2 runs (spin-polarised, light settings): 19 s (20 atoms, 12 k-points) and 51 s (10 atoms, 3×3×3 k-mesh) on 4 vCPUs (AMD EPYC).", "Our DFT code, r²SCAN+U relaxation, 4 runs (10 atoms, spin-polarised): from 27 s (100 k-points, 6 steps) to 35 s (392 k-points, 2 steps) on 16 vCPUs (AMD EPYC), summing to 2.0 min.", "Our DFT code, r²SCAN+U single point with band energies, 2 runs (20 atoms, 196 k-points, spin-polarised): 37 s (bands at 39 k-points) and 63 s (bands at 155 k-points) on 16 vCPUs (AMD EPYC).", "Together these used 1.9 vCPU-hours."]}}